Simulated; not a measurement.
{"formula": "NaLi2ZnF6", "space_group": "C2/c", "property": "Bader charges", "method": {"name": "r²SCAN, with Bader's analysis of the density", "program": "our DFT code", "known_error": "In our tests on over 100 crystals, our DFT code's and VASP's mean charges of an element differed by 0.01 e in the median, and by about 0.3 e at most, in perchlorates, where our DFT code's match a calculation with all the electrons."}, "notes": ["Sites are numbered by element in the order of the structure's list, and are given only where an element's atoms differ by 0.05 e or more.", "A Bader charge is not an oxidation state: in a salt it's usually smaller, and in an alloy it also counts how the atoms share the space.", "Our own script averages the atoms' charges, and gives any maximum of the density on a bond between two like atoms of a non-metal or metalloid to those atoms.", "The remaining notes are on the crystal's structure and ground state.", "r²SCAN can choose the wrong magnetic order, or give one to a crystal that really has none."], "caution": "The crystal's structure or ground state is in some doubt; see the notes after the results.", "structure": {"cell": {"a": 9.321, "b": 9.331, "c": 5.355, "beta": 99.02}, "sites": [["Na", "4e", 0, 0.0841, 0.25], ["Li", "8f", 0.1817, 0.4131, 0.3102], ["Zn", "4e", 0, 0.7252, 0.25], ["F", "8f", 0.1039, 0.2704, 0.0733], ["F", "8f", 0.1199, 0.113, 0.6427], ["F", "8f", 0.1324, 0.4165, 0.6372]], "relaxed_in": "r²SCAN", "starting_structure": "a calculated one from the Alexandria database"}, "values": {"mean_charges_e": {"Na": 0.9, "Li": 0.91, "Zn": 1.74, "F": -0.74}, "charges_of_unlike_sites_e": {"F1": -0.66, "F2": -0.79, "F3": -0.78}, "mean_basin_volumes_Å3": {"Na": 7.9, "Li": 3.1, "Zn": 7.4, "F": 15.6}}, "ground_state": {"method": "r²SCAN", "program": "our DFT code", "energy_above_hull_meV_per_atom": 44, "magnetic_order": "ferromagnetic", "kind_of_order_is_decided_in_this_method": false}, "notes_on_the_results": {"notes": ["The remaining notes are on the crystal's structure and ground state.", "The magnetic order is undecided, since the lowest states are too close to rank with confidence.", "The gap depends on the order: in r²SCAN and on the same k-points, another state, with opposed spins and no net moment, has a gap of 0.25 eV.", "In r²SCAN, a gap as narrow as this crystal's is often half the real one, or less."]}, "run_times": {"this_property": ["Our DFT code, r²SCAN single point with Bader charges (20 atoms, 432 k-points, spin-polarised): 41 s on 16 vCPUs (AMD EPYC)."]}}